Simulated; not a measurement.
{"formula": "C16H15NOS", "space_group": "P1", "property": "orbital make-up of the electronic states", "method": {"name": "r²SCAN+rVV10, with Löwdin's projections of the states", "program": "our DFT code", "known_error": "In our tests on 61 crystals, our DFT code and VASP agreed within 0.05 eV on a centre and 1 point on a share nine times in ten, but another choice of orbitals often changes a share by 10 to 60% of itself, and typically moves a centre by 0.1 eV, or by 0.3 for an early metal's d and 0.7 for a metal's p."}, "notes": ["Our DFT code projects the states on free atoms' orbitals, made orthogonal by Löwdin's method, and our own script averages over energy, so counts and shares are approximate.", "A shell's centre is the mean energy of the middle 80% of its filled states, over all its element's atoms, and its marks are the means around their 10% and 90% points. Its count includes its share of the bonds, so a formally empty shell has one too.", "Energies are from the valence-band top, and states are counted down to −12 eV. A shell may have gaps between its marks, so its centre is a mean and needn't be a level. Weight in a distant band can pull a mark far out, and the centre too.", "The shares of the highest filled and the lowest empty state are means over any states that are degenerate with them. Those within 0.3 eV can differ, since a flatter band nearby can outweigh that state.", "The rest of the states lies in shells that aren't named, such as most elements' outer s, or in no orbital, as between the atoms.", "The remaining notes are on the crystal's structure and ground state.", "In a crystal of molecules, the gap in r²SCAN+rVV10 was typically 35 to 45% narrower than by G₀W₀ in our tests."], "caution": "Some of these results are doubtful; see the notes after them.", "structure": {"cell": {"a": 6.088, "b": 6.659, "c": 8.44, "alpha": 103, "beta": 94.94, "gamma": 109.94}, "sites": [["C", "1a", 0, 0, 0], ["C", "1a", 0.0222, 0.5587, 0.3701], ["C", "1a", 0.1121, 0.7506, 0.1091], ["C", "1a", 0.1406, 0.8754, 0.9877], ["C", "1a", 0.1866, 0.5207, 0.2728], ["C", "1a", 0.2305, 0.6132, 0.1421], ["C", "1a", 0.283, 0.2179, 0.6227], ["C", "1a", 0.2935, 0.859, 0.869], ["C", "1a", 0.3895, -0.0017, 0.7779], ["C", "1a", 0.454, 0.1849, 0.5026], ["C", "1a", 0.5509, 0.9526, 0.6663], ["C", "1a", 0.6041, 0.3829, 0.8556], ["C", "1a", 0.6578, 0.147, 0.5963], ["C", "1a", 0.7853, 0.3547, 0.7424], ["C", "1a", 0.8983, 0.6898, 0.3387], ["C", "1a", 0.9469, 0.7862, 0.2088], ["H", "1a", 0.1067, 0.0885, 0.578], ["H", "1a", 0.2801, 0.4168, 0.2998], ["H", "1a", 0.2679, 0.3795, 0.6355], ["H", "1a", 0.3445, 0.7152, 0.8508], ["H", "1a", 0.357, 0.5808, 0.0673], ["H", "1a", 0.3618, 0.0447, 0.3945], ["H", "1a", 0.5311, 0.3327, 0.4595], ["H", "1a", 0.5882, 0.5435, 0.8649], ["H", "1a", 0.6595, 0.3755, 0.9801], ["H", "1a", 0.7781, 0.1133, 0.5149], ["H", "1a", 0.7726, 0.7197, 0.4158], ["H", "1a", 0.851, 0.4995, 0.6945], ["H", "1a", 0.9392, 0.3423, 0.8103], ["H", "1a", 0.9916, 0.4844, 0.4718], ["H", "1a", 0.9894, 0.1082, 0.9244], ["O", "1a", 0.5947, 0.7826, 0.6358], ["N", "1a", 0.3653, 0.2082, 0.7899], ["S", "1a", 0.8294, 0.9678, 0.1502]], "relaxed_in": "r²SCAN+rVV10", "starting_structure": "a measured one from the Crystallography Open Database"}, "values": {"filled_shells": {"C 2p": {"electrons_per_atom": 2.8, "centre_eV": -5.19, "lower_mark_eV": -9.5, "upper_mark_eV": -1.6}, "H 1s": {"electrons_per_atom": 0.7, "centre_eV": -5.83, "lower_mark_eV": -10.3, "upper_mark_eV": -3.0}, "O 2p": {"electrons_per_atom": 4.6, "centre_eV": -3.84, "lower_mark_eV": -6.9, "upper_mark_eV": -0.6}, "N 2p": {"electrons_per_atom": 3.5, "centre_eV": -4.11, "lower_mark_eV": -9.8, "upper_mark_eV": -0.1}, "S 3p": {"electrons_per_atom": 3.7, "centre_eV": -3.96, "lower_mark_eV": -7.5, "upper_mark_eV": -0.9}}, "shares_within_0.3_eV_of_the_valence_band_top_percent": {"N 2p": 37, "C 2p": 30, "O 2p": 19, "H 1s": 4, "S 3p": 2, "the rest": 7}, "shares_within_0.3_eV_of_the_conduction_band_bottom_percent": {"C 2p": 74, "O 2p": 13, "S 3p": 6, "H 1s": 1, "the rest": 5}, "shares_of_the_highest_filled_state_percent": {"C 2p": 36, "N 2p": 35, "O 2p": 16, "H 1s": 3, "S 3p": 3, "the rest": 7}, "shares_of_the_lowest_empty_state_percent": {"C 2p": 72, "O 2p": 14, "S 3p": 6, "H 1s": 3, "the rest": 6}}, "ground_state": {"method": "r²SCAN+rVV10", "program": "our DFT code", "energy_above_hull_meV_per_atom": 196, "magnetic_order": "none"}, "notes_on_the_results": {"notes": ["What a shell has below the lowest energy that is counted, as in the 2s bands of N, O and F, is left out, so its count can be short. That limit may run through a band here, so the marks and centres of H 1s may depend on it."]}, "run_times": {"this_property": ["Our DFT code, r²SCAN+rVV10 single point with density of states (34 atoms, 60 k-points, 630-point k-mesh for the density of states): 1.7 min on 16 vCPUs (AMD EPYC)."]}}